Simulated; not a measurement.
{"formula": "B", "space_group": "R-3m", "property": "electronic permittivity and Born charges", "method": {"name": "HSE06 perturbation theory, with the ions held, on the structure from r²SCAN", "program": "dft", "known_error": "In our tests of HSE06 on 19 crystals without moments, the electronic permittivity was typically 2% from the measured one, and at worst 35% too low."}, "notes": ["The indices and the reflectance, at normal incidence, hold well below the gap and above the vibrations, and the polarisability is by Clausius and Mossotti's relation. A single permittivity is a mean over directions, and the single index and the reflectance follow from the mean electronic permittivity. The principal indices are listed lowest first, and the birefringence is their spread.", "Tensors have x along a and y in the plane of a and b, and a Born tensor is that of the atom at its site's listed position, with a row for each direction of the field. An element's sites are numbered in the structure's order.", "The structure's stability wasn't tested in HSE06.", "The remaining notes are on the crystal's structure and ground state.", "The gap in r²SCAN is typically 20 to 30% too narrow, by our tests."], "caution": "The crystal's structure or ground state is in some doubt; see the notes after the results.", "values": {"electronic_permittivity": 8.38, "refractive_index": 2.9, "principal_refractive_indices": [2.635, 3.017, 3.017], "birefringence": 0.382, "reflectance_below_the_gap": 0.237, "electronic_polarisability_Å3_per_formula_unit": 1.23, "electronic_permittivity_tensor": [[9.1, 0, 0], [0, 9.1, 0], [0, 0, 6.94]], "born_charges_e": [{"site": "B1", "mean": -0.16, "tensor": [[-0.25, -0.04, -0.02], [-0.04, -0.3, 0.01], [-0.27, 0.15, 0.06]]}, {"site": "B2", "mean": 0.16, "tensor": [[0.51, -0.42, 0.03], [-0.42, 0.03, -0.02], [-0.05, 0.03, -0.06]]}]}, "measured": ["Measured on B (beta-rhombohedral, R-3m): electronic permittivity 8.4 (polycrystal, short-wavelength side of the 21 um absorption band).", "Measured on B (phase not stated): refractive index 3.1 (at 2000 nm, crystalline).", "Measured on B (phase not stated): refractive index 3.27 (at 650 nm).", "Measured on B (β-B, R-3m): refractive index 3.2 (at 1000 nm)."], "structure": {"cell": {"a": 4.899, "c": 12.514}, "sites": [["B", "18h", 0.1185, 0.8815, 0.3914], ["B", "18h", 0.1371, 0.8629, 0.1424]], "relaxed_in": "r²SCAN", "starting_structure": "a measured one from the Crystallography Open Database"}, "ground_state": {"method": "r²SCAN", "program": "dft", "energy_above_hull_meV_per_atom": 0, "magnetic_order": "none"}, "notes_on_the_results": {"notes": ["The remaining notes are on the crystal's structure and ground state.", "Learned potentials relaxed some other structures of this formula and put them higher, and DFT didn't calculate them, so one may still be lower."]}, "run_times": {"this_property": ["HSE06 single point (12 atoms, 4×4×4 k-mesh): 12 s on 16 vCPUs (Intel Xeon).", "HSE06 DFPT permittivity and Born charges with their ground state (12 atoms, 4×4×4 k-mesh, 6×6×6 k-mesh for the field's response in a reduced basis, 3×3×3 k-mesh for the exact exchange in that response): 2.1 min on 16 vCPUs (AMD EPYC).", "Together these used 37 vCPU-minutes."]}}